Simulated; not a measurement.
{"formula": "Ce4GePo3", "space_group": "I4/mmm", "property": "orbital make-up of the electronic states", "method": {"name": "r²SCAN+rVV10, with Löwdin's projections of the states", "program": "our DFT code", "known_error": "In our tests on 61 crystals, our DFT code and VASP agreed within 0.05 eV on a centre and 1 point on a share nine times in ten, but another choice of orbitals often changes a share by 10 to 60% of itself, and typically moves a centre by 0.1 eV, or by 0.3 for an early metal's d and 0.7 for a metal's p."}, "notes": ["Our DFT code projects the states on free atoms' orbitals, made orthogonal by Löwdin's method, and our own script averages over energy, so counts and shares are approximate.", "A shell's centre is the mean energy of the middle 80% of its filled states, over all its element's atoms, and its marks are the means around their 10% and 90% points. Its count includes its share of the bonds, so a formally empty shell has one too.", "Energies are from the Fermi level, and states are counted down to −12 eV, or −17 for Ce 5d, Ge 4s, Ge 4p and Po 6p. A shell may have gaps between its marks, so its centre is a mean and needn't be a level. Weight in a distant band can pull a mark far out, and the centre too.", "Densities of states are of both spins, and are converged to about 5%, except beside narrow peaks and in dips. Those at the Fermi level are averaged over about 0.1 eV, so beside a steep edge they take in its tail.", "The rest of the states lies in shells that aren't named, such as most elements' outer s, or in no orbital, as between the atoms. Most metals' empty p shells aren't projected on, so their neighbours' counts and shares take in part of that weight.", "The d shell of Ce is wide enough to take in part of the neighbours' states, so its weight in the filled states and at the Fermi level can be too high.", "These states are calculated without spin–orbit coupling, which would split Ce 4f and Po 6p.", "The remaining notes are on the crystal's structure and ground state.", "One compound that might be among its lowest competing phases, Ce₁₀Po₁₉ (structure by analogy, space group P4_2/n, with 58 atoms in its primitive cell), went uncalculated, so the energy above the hull may be too low.", "Nearly all the compounds of Po from which the hull is built are copies of like elements' compounds, so a missing competing phase is likelier than usual.", "r²SCAN leaves the 4f electron of trivalent Ce at the Fermi level, which can make an insulator a metal. A partly filled 4f shell has several states in r²SCAN, and a calculation can end in one that is up to 0.1 eV per atom above the lowest.", "r²SCAN+rVV10 can give a metal moments that are too large, or that the real one lacks, and can choose the wrong order."], "caution": "The crystal's structure or ground state is in some doubt; see the notes after the results.", "values": {"filled_shells": {"Ce 5d": {"electrons_per_atom": 2.0, "centre_eV": -2.71, "lower_mark_eV": -7.7, "upper_mark_eV": -0.4}, "Ce 4f": {"electrons_per_atom": 1.2, "centre_eV": -0.69, "lower_mark_eV": -1.6, "upper_mark_eV": -0.4}, "Ge 4s": {"electrons_per_atom": 1.4, "centre_eV": -7.77, "lower_mark_eV": -8.0, "upper_mark_eV": -7.3}, "Ge 4p": {"electrons_per_atom": 3.1, "centre_eV": -1.54, "lower_mark_eV": -2.3, "upper_mark_eV": -1.1}, "Po 6p": {"electrons_per_atom": 4.3, "centre_eV": -3.71, "lower_mark_eV": -4.6, "upper_mark_eV": -2.9}}, "states_at_the_fermi_level_per_eV_per_atom": 0.71, "mean_states_per_eV_per_atom_in_ranges_from_the_fermi_level": {"−1.5 to 0 eV": 0.74, "−0.3 to 0 eV": 0.48, "0 to 0.3 eV": 1.97, "0 to 1.5 eV": 4.06}, "shares_at_the_fermi_level_percent": {"Ce 5d": 48, "Ce 4f": 45, "Po 6p": 2, "Ge 4p": 2, "the rest": 4}, "states_at_the_fermi_level_per_eV_per_atom_of_its_element": {"Ce 5d": 0.68, "Ce 4f": 0.64, "Ge 4s": 0.002, "Ge 4p": 0.11, "Po 6p": 0.038}}, "structure": {"cell": {"a": 6.463, "c": 12.99}, "sites": [["Ce", "4c", 0, 0.5, 0], ["Ce", "4e", 0, 0, 0.2311], ["Ge", "2a", 0, 0, 0], ["Po", "2b", 0, 0, 0.5], ["Po", "4d", 0, 0.5, 0.25]], "relaxed_in": "r²SCAN+rVV10", "starting_structure": "a calculated one, made by putting other elements into a structure from the Materials Project or the Crystallography Open Database, with its cell estimated from like compounds, by learned potentials and a fit to DFT's volumes"}, "ground_state": {"method": "r²SCAN+rVV10", "program": "our DFT code", "energy_above_hull_meV_per_atom": 48, "magnetic_order": "ferromagnetic", "kind_of_order_is_decided_in_this_method": false}, "notes_on_the_results": {"notes": ["Within 1.5 eV of the Fermi level the density of states, per eV and atom and averaged over about 0.1 eV, is highest (9.61) at +1.25 eV. It stays above half of that from +1.02 to +1.48 eV. Within 1.5 eV of the Fermi level it is lowest (0.20) at −0.95 eV.", "The remaining notes are on the crystal's structure and ground state.", "The magnetic order is undecided, since the runs disagree on how the lowest states rank.", "The magnetic order is in doubt, since the runs that ranked the orders may have filled the orbitals differently.", "Spin–orbit coupling takes the ground state's density of states at the Fermi level from 0.71 to 1.12 per eV per atom. So large a change may come from a sharp peak, and is then unreliable."]}, "run_times": {"this_property": ["Our DFT code, r²SCAN+rVV10 single point with density of states (8 atoms, 6×6×6 k-mesh, 12×12×12 k-mesh for the density of states, spin-polarised): 4.9 min on 16 vCPUs (Intel Xeon)."]}}